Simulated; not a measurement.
{"formula": "TiV3Ge2C2", "space_group": "P3m1", "property": "magnetic ground state among collinear orders", "method": {"name": "r²SCAN", "program": "dft", "known_error": "On metals of V to Ni other than oxides and halides in our tests, it told rightly whether a magnet has a net moment or is an antiferromagnet in 82 of 96, made strong magnets' net moments 14% too large on average, and gave moments to 13 of 22 that have no magnetic order. Its competing phases and elements may have used any of our builds. Put on one zero, their energies agreed within 0.13 meV per atom in nine of ten, but about one magnetic run in fifty ended in another state."}, "notes": ["The moments are spins alone, and a site's is that within a sphere whose radius is about 0.4 of its atom's shortest bond.", "A label such as V2 counts that element's sites, in the structure's order.", "Plain r²SCAN's moments in the antiferromagnetic metals that we tested were about right where the measured ones are large, but 1 to 2 μB too high where those are about 2 μB or less. Plain r²SCAN also gives moments, small or large, to many metals that have no magnetic order."], "caution": "Some of these results are doubtful; see the notes after them.", "values": {"magnetic_order": "antiferromagnetic", "kind_of_order_is_decided_in_this_method": false, "net_moment_μB_per_formula_unit": 0.0, "site_moments_μB": {"V2": [0.1, -0.1], "V3": [0.37, -0.37]}, "list_of_orders": [{"order": "parallel spins", "energy_meV_per_magnetic_atom": 0}, {"order": "the ground state's order (spins opposed in all of the V3–V3 pairs at 12.25 Å)", "energy_meV_per_magnetic_atom": 0.7}, {"order": "no moments", "energy_meV_per_magnetic_atom": 11.9}]}, "structure": {"cell": {"a": 3.02, "c": 12.25}, "sites": [["Ti", "1a", 0, 0, 0], ["V", "1a", 0, 0, 0.3283], ["V", "1b", "1/3", "2/3", 0.5013], ["V", "1b", "1/3", "2/3", 0.8165], ["Ge", "1a", 0, 0, 0.6586], ["Ge", "1b", "1/3", "2/3", 0.1693], ["C", "1c", "2/3", "1/3", 0.4145], ["C", "1c", "2/3", "1/3", 0.904]], "relaxed_in": "r²SCAN", "starting_structure": "a calculated one from the Open Quantum Materials Database"}, "ground_state": {"method": "r²SCAN", "program": "dft", "energy_above_hull_meV_per_atom": 5}, "notes_on_the_results": {"notes": ["By their coarse meshes of k-points, the list's energies can be several meV off.", "The magnetic order is undecided, since the lowest states are too close to rank with confidence. One of them has a net moment of 0.3 μB per formula unit, and the values are for another. Spins are parallel out to 12.08 Å, and opposed in all of the V3–V3 pairs at 12.25 Å and in all at 12.62 Å. The spins form alternating (001) layers, 12.3 Å apart. DFT often gives a metal weak moments that the real one lacks, so this one's may not be real.", "This is the lowest state found from six collinear starts. The list's distances and energies, per magnetic atom, are from rougher runs with fewer k-points, on the structure relaxed from parallel spins. With the full k-points, and relaxed only where that promised a gain, this state lies 0.9 meV per magnetic atom below parallel spins. Relaxing this order promised next to no gain, so its structure is the one to which the parallel start relaxed. The atoms that count as magnetic here are 1/3 of the V."]}}